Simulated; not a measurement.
{"reaction": "[Ce(OH)(H₂O)₇]³⁺ + H₂O + e⁻ ⇌ [Ce(OH)(H₂O)₈]²⁺", "what": "Reduction of Ce(IV) with only water's ligands, at a net charge of +3, to Ce(III), with no proton", "about": "An equilibrium in water at 25 °C and infinite dilution, of the sort that decides what wet etches, cleans and polishes dissolve and keep in solution. A complex here has one central atom, and is given in its lowest form found, with whatever number of bound waters that has. Ions and ligands are crossed to fill series, so many of these species would really precipitate, polymerise or react further, or form too slowly to be seen, and none of that is considered.", "series": ["Reduction of M(IV) with only water's ligands, at a net charge of +3, to M(III), with no proton", "Reduction of Ce(IV) with only water's ligands, at a net charge of q, to Ce(III), with no proton"], "method": {"solvent": "There are two models of the water, both inside a continuum. The fuller one gives each solute 12 explicit outer waters, beyond any that are bound to its centre. The other has no outer waters. The continuum has no hydrogen bonds, and hydrates small or highly charged ions too weakly, so without outer waters a reaction that neutralises charge is often too favourable by many powers of ten.", "structures": "The learned potential OrbMol-v2, with a cheap continuum and corrections from DFT, searched the number of bound waters, the donors, the protons' places, the shape and the conformation. The lowest forms were then relaxed in B3LYP-D4 by PySCF, in C-PCM water with SMD's radii, with def2-SVP on H to F, def2-TZVP on heavier atoms (less the main groups' f functions), and diffuse functions on N, chalcogens and halogens. They were ranked by their free energy in ωB97M-V, the main method, less 8 kJ/mol for each bound water, which is our estimate of its gain from outer waters. The lowest was given outer waters, as were any close second and any likely form with one or two more bound waters, which may last only among outer ones. The lowest of those was then taken, by that method and the potential's vibrations, or by DFT's own where those were in doubt. It's used in every method. The model with no outer waters uses the form from which that cluster was begun, which needn't be its own lowest. Except under its clusters, a species is described below as it is with no outer waters.", "outer_waters": "The learned potential searched about 250 arrangements of the outer waters on that form, and B3LYP-D4 relaxed the whole of the likeliest cluster in which the solute keeps its protons and ligands. Its vibrations are from one-sided differences of DFT's forces, less the potential's estimate of their anharmonic error. A solute X has the chemical potential of X(H₂O)₁₂, less that of (H₂O)₁₂ at a twelfth of the liquid's concentration. One minimum so stands for the liquid's many arrangements. Bound waters may come off as it relaxes, which leaves more than 12 outer ones, and those further ones are subtracted at water's own chemical potential. The solute's conformation isn't searched again among the waters, so it may keep an inner hydrogen bond that they would really open. A free ligand, or an ion with only water's ligands, usually has the mean of two or three independent searches. Any CCSD(T) value with outer waters is ωB97M-V's, plus what CCSD(T) changes in the reaction without them, in which each proton is for this counted as H₃O⁺ less H₂O. There is none if a species has another form among the waters.", "free_energies": "All methods share the terms for nuclear motion: a rigid rotor with B3LYP-D4's unscaled harmonic vibrations, from differences of its forces, with Grimme's free-rotor entropy for modes under about 100 cm⁻¹. Small imaginary wavenumbers, which waters' nearly free turns often give, count as real. The terms include the spin's multiplicity and the symmetry number, which for a complex and its clusters is that of its donors on the nearest ideal polyhedron, halved if it's chiral and its ligand isn't. A linear complex has the whole molecule's, if that is larger. Other forms, conformers and orbital degeneracy aren't counted. Solutes are at 1 mol/L, and water is the pure liquid.", "stand_ins": "So it searched again, with a closed-shell element standing in for the centre, for the outer waters of [Ce(OH)(H₂O)₇]³⁺, and for the forms and outer waters of [Ce(OH)(H₂O)₇]²⁺. DFT relaxed both results with the real element, and the second was taken if it was clearly lower or a new form.", "energies": "Final energies are single points by PySCF, in the def2-TZVPD basis with density fitting, in SMD's continuum of water at 25 °C, with SMD18's radii for Br and I and at least 2 Å for each metal. Elements past Kr have def2's scalar-relativistic core potentials, and there is no other relativity, no spin–orbit coupling and no counterpoise correction. The second continuum is C-PCM, with 1.2 times the van der Waals radii (1.32 Å for H, and at least 2.4 Å for metals) and no surface tensions. The values in a vacuum are on the same structures. There most ions with two or more negative charges don't bind their last electrons, which only the basis holds in. Ce has def2-TZVP, with no diffuse functions. Open shells are unrestricted. Several fillings of the centre's open shell were tried where its levels lie close. ", "water": "With outer waters, a water molecule's chemical potential is the step from (H₂O)₁₂ to (H₂O)₁₃, by the means of about 16 searches of each. Without them, it's that of one molecule in the continuum, at 55.34 mol/L.", "protons": "With outer waters, the proton's chemical potential is calculated, as the step from (H₂O)₁₂ to H⁺(H₂O)₁₂. Without them it isn't calculated: its hydration free energy is −1112.5 kJ/mol, which Tissandier and colleagues derived from measurements (as given by Kelly, Cramer and Truhlar, J. Phys. Chem. B 111, 408).", "electrons": "The electron is at the standard hydrogen electrode, with H₂ gas at 1 bar calculated in the same method.", "properties": "Charges, spins and Wiberg's bond orders are of ωB97M-V's orbitals in SMD, in intrinsic atomic orbitals that are built on the free atoms' Hartree–Fock orbitals. The frontier levels are that calculation's too, where the lowest empty one is often a diffuse state, and the dipole is about the centre of mass.", "tests": "Of 464 species that were searched again with twice the starts, 13 came out over 14 kJ/mol lower with outer waters, which is 2.5 powers of ten in a constant, and 13 as much higher. The largest fall was 25 kJ/mol. Of 925 searches of outer waters on ions that had several, 1 ended over 25 kJ/mol above their middle one, or the lower of two. Such a stray is left out, but wouldn't be noticed in a complex with a ligand, which nearly always has only one. In 189 reactions with no outer waters, ωB97M-V/def2-QZVPPD was 2.9 kJ/mol from the main method on average (4.2% of their free energies' mean size). In 189 reactions with no outer waters, ωB97M-V by Psi4 was 0.9 kJ/mol from the main method on average (1.3% of their free energies' mean size).", "runs": "The runs below include those on rival forms, whose warnings needn't apply to the forms that are used."}, "results": [{"model": "with 12 outer waters", "equation": "[Ce(OH)(H₂O)₇]³⁺ + H₂O + e⁻ ⇌ [Ce(OH)(H₂O)₈]²⁺", "known_error": "Against 76 potentials that were measured, or follow from measured constants, ωB97M-V's values with 12 outer waters were 0.20 V off on average (34% of their mean size), with a mean error of +0.12. The other methods' average misses were: PBE0-D3(BJ) 0.19, r²SCAN-D4 0.31, CCSD(T) 0.08 (on 12). Between like-charged cases that differ only in the ion or the ligand, the 104 changes were off by 35% of their measured mean size, and 96% of the 83 of 0.2 V or more had the right sign. Within one oxidation state, the 46 changes were off by 14% of their measured mean size, and 100% of the 35 of 0.2 V or more had the right sign. The check of ωB97M-V, whose marks were 0.3 V, 50% and 85%, was passed. For the 11 with this case's charges, the mean error was +0.10, with a standard deviation of 0.11. For the 3 with this ion, the mean error was +0.38. For the 47 with only water's ligands, the mean error was +0.14, with a standard deviation of 0.27.", "scatter": "Independent searches of one solute's outer waters scatter by about 6 kJ/mol, which here is a standard deviation of about 0.06 in the value.", "standard potential against the hydrogen electrode, in V": {"ωB97M-V": 1.57, "PBE0-D3(BJ)": 1.61, "r²SCAN-D4": 0.73}, "agreement": "The 3 methods agree in sign, and span 0.88, or 56% of ωB97M-V's value. They share the structures and the model of the water, whose errors aren't in that spread."}, {"model": "with no outer waters", "equation": "[Ce(OH)(H₂O)₇]³⁺ + e⁻ ⇌ [Ce(OH)(H₂O)₇]²⁺", "known_error": "Against 76 potentials that were measured, or follow from measured constants, ωB97M-V's values with no outer waters were 0.47 V off on average (83% of their mean size), with a mean error of +0.43. The other methods' average misses were: PBE0-D3(BJ) 0.36, r²SCAN-D4 0.27, LC-ωPBE-D3(BJ) 0.44, CCSD(T) 0.29 (on 12). Between like-charged cases that differ only in the ion or the ligand, the 104 changes were off by 29% of their measured mean size, and 99% of the 83 of 0.2 V or more had the right sign. Within one oxidation state, the 46 changes were off by 18% of their measured mean size, and 100% of the 35 of 0.2 V or more had the right sign. The check of ωB97M-V, whose marks were 0.3 V, 50% and 85%, was missed. For the 11 with this case's charges, the mean error was +0.71, with a standard deviation of 0.29. For the 3 with this ion, the mean error was +0.79. For the 47 with only water's ligands, the mean error was +0.43, with a standard deviation of 0.37.", "standard potential against the hydrogen electrode, in V": {"ωB97M-V": 1.82, "PBE0-D3(BJ)": 1.68, "r²SCAN-D4": 0.79, "LC-ωPBE-D3(BJ)": 2.05}, "agreement": "The 4 methods agree in sign, and span 1.26, or 69% of ωB97M-V's value. They share the structures and the model of the water, whose errors aren't in that spread.", "in_another_continuum": {"ωB97M-V in C-PCM": 2.32}}], "free_energy's_parts_kJ_per_mol, with H₂ as the reductant": {"ωB97M-V energy in a vacuum": 13.8, "ωB97M-V SMD solvation": 960.4, "the protons' cited hydration": -1112.5, "B3LYP-D4 nuclear motion, with spin and symmetry": -37.3, "total with no outer waters": -175.6, "ωB97M-V change to the model with outer waters": 24.2, "total with 12 outer waters": -151.4}, "species": [{"species": "[Ce(OH)(H₂O)₇]³⁺", "spin": "singlet", "coordination_number": 8, "shape": "dodecahedral", "bonds_to_the_centre": [{"donor": "OH", "B3LYP-D4_lengths_Å": [2.041], "ωB97M-V_bond_orders": [1.41]}, {"donor": "H₂O", "B3LYP-D4_lengths_Å": [2.462, 2.463, 2.479, 2.481, 2.482, 2.499, 2.52], "ωB97M-V_bond_orders": [0.41, 0.41, 0.4, 0.4, 0.4, 0.38, 0.38]}], "ωB97M-V_charges_e": {"Ce": 1.51, "H₂O, on average": 0.23, "OH": -0.12}, "most_positive_proton": {"on": "O", "ωB97M-V_charge_e": 0.441, "B3LYP-D4_bond_length_Å": 0.972}, "ωB97M-V_levels_eV": {"highest filled": -12.129, "lowest empty": -2.389}, "ωB97M-V_dipole_D": 11.08, "ωB97M-V_SMD_solvation_energy_kJ_per_mol": -1898.4, "B3LYP-D4_zero_point_energy_kJ_per_mol": 471.1, "symmetry_number": 1, "searched": {"relaxations by the learned potential": 264, "constitutions ranked by DFT": 12, "forms that DFT began to relax": 6}, "other_forms": [{"form": "[Ce(OH)(H₂O)₈]³⁺", "spin": "singlet", "shape": "tricapped trigonal prismatic", "donors": {"H₂O": 8, "OH": 1}, "free_energy_above_it_with_no_outer_waters_kJ_per_mol": {"ωB97M-V": 13.7, "PBE0-D3(BJ)": 18.5, "r²SCAN-D4": 10.2, "LC-ωPBE-D3(BJ)": 21.2}}, {"form": "[Ce(OH)(H₂O)₆]³⁺", "spin": "singlet", "shape": "pentagonal bipyramidal", "donors": {"H₂O": 6, "OH": 1}, "free_energy_above_it_with_no_outer_waters_kJ_per_mol": {"ωB97M-V": 13.5, "PBE0-D3(BJ)": 8.0, "r²SCAN-D4": 17.5, "LC-ωPBE-D3(BJ)": 5.3}}], "B3LYP-D4_harmonic_wavenumbers_cm⁻¹": "13 54 79 84 92 94 103 112 116 118 126 130 136 138 148 154 161 166 180 182 184 233 246 252 257 267 277 286 297 310 326 338 345 356 376 395 473 478 503 514 515 517 528 537 1552 1556 1559 1561 1564 1565 1566 3734 3734 3736 3737 3738 3739 3742 3745 3816 3816 3818 3819 3821 3822 3826", "B3LYP-D4_atoms_Å": "Ce 0.000 0.000 0.000; O 0.449 2.299 -0.759; O -1.260 1.654 1.386; O 1.332 0.244 2.079; O -1.917 -0.208 -0.668; O 2.454 0.107 -0.562; O -0.940 -1.401 1.817; O 0.668 -2.324 -0.464; O 0.308 -0.175 -2.456; H 1.126 0.194 -2.827; H 2.972 -0.648 -0.236; H -1.639 -2.019 1.547; H 0.497 3.004 -0.092; H 2.132 0.794 2.043; H -0.727 2.117 2.055; H 1.237 -2.485 -1.236; H -2.651 0.432 -0.649; H -2.007 1.265 1.870; H -0.419 0.160 -3.006; H -0.316 -1.918 2.354; H 2.922 0.902 -0.256; H 0.872 0.479 2.902; H 1.036 -2.852 0.264; H 1.203 2.439 -1.357", "forms_compared_with_outer_waters": {"about": "Each is from its own search, and as DFT left it. Their free energies are by ωB97M-V and the learned potential's vibrations, and are unsure by about 10 kJ/mol. ", "forms": [{"form": "[Ce(OH)(H₂O)₇]³⁺", "spin": "singlet", "shape": "dodecahedral", "donors": {"H₂O": 7, "OH": 1}, "free_energy_kJ_per_mol": 0}, {"form": "[Ce(OH)(H₂O)₈]³⁺", "spin": "singlet", "shape": "capped square antiprismatic", "donors": {"H₂O": 8, "OH": 1}, "free_energy_kJ_per_mol": 13}]}, "its_clusters_with_outer_waters": [{"hydrogen_bonds_given_to_the_outer_waters": 14, "hydrogen_bonds_taken_from_them": 2, "ωB97M-V_charge_on_them_e": 0.85, "B3LYP-D4_bonds_to_the_centre_Å": {"OH": [2.07], "H₂O": [2.423, 2.435, 2.439, 2.477, 2.545, 2.557, 2.577]}, "ωB97M-V_chemical_potential_less_that_with_no_outer_waters_kJ_per_mol": -25.4}, {"hydrogen_bonds_given_to_the_outer_waters": 13, "hydrogen_bonds_taken_from_them": 2, "ωB97M-V_charge_on_them_e": 0.85, "B3LYP-D4_bonds_to_the_centre_Å": {"OH": [2.079], "H₂O": [2.399, 2.429, 2.483, 2.496, 2.513, 2.541, 2.55]}, "ωB97M-V_chemical_potential_less_that_with_no_outer_waters_kJ_per_mol": -23.1}], "the_first_cluster's_B3LYP-D4_atoms_Å": "Ce 0.000 0.000 0.000; O -0.001 2.290 -0.839; O -1.290 1.330 1.562; O 1.334 0.019 2.205; O -1.794 -0.173 -1.019; O 2.422 0.690 -0.369; O -1.096 -1.595 1.546; O 0.703 -2.295 -0.408; O 0.642 -0.328 -2.454; H 1.384 -0.968 -2.538; H 3.087 -0.040 -0.274; H -1.601 -1.388 2.368; H 0.270 2.983 -0.174; H 1.848 0.867 2.196; H -1.085 1.195 2.521; H 1.445 -2.444 -1.050; H -1.837 -0.246 -1.988; H -1.587 2.267 1.463; H 1.008 0.514 -2.801; H -0.555 -2.376 1.779; H 2.650 1.357 0.322; H 0.715 0.114 2.971; H 0.826 -2.899 0.359; H 0.616 2.399 -1.599; O -2.165 -1.507 4.064; H -3.090 -1.624 4.330; H -1.683 -2.342 4.306; O 2.678 -2.225 -2.203; H 3.384 -2.007 -1.547; H 2.992 -2.982 -2.720; O 0.806 -3.655 2.010; H 0.953 -4.599 1.847; H 1.692 -3.258 2.213; O 3.015 -2.129 2.295; H 3.564 -2.152 3.094; H 2.456 -1.315 2.369; O 1.955 2.070 -2.727; H 2.520 1.700 -2.016; H 2.523 2.590 -3.314; O 2.575 2.378 1.763; H 1.908 3.091 1.592; H 3.332 2.793 2.200; O 1.369 6.546 -0.054; H 2.092 6.988 0.419; H 1.684 6.476 -0.969; O 4.156 -1.387 -0.085; H 5.103 -1.198 -0.013; H 3.871 -1.739 0.795; O -0.555 0.615 4.058; H -0.441 1.151 4.857; H -1.194 -0.110 4.270; O 0.655 4.125 1.008; H -0.256 4.227 1.358; H 0.917 5.002 0.637; O -2.052 3.953 1.565; H -2.534 4.185 2.375; H -2.598 4.290 0.837; O -0.638 -3.703 4.460; H -0.084 -3.701 3.647; H -0.009 -3.619 5.193"}, {"species": "[Ce(OH)(H₂O)₇]²⁺", "spin": "doublet", "spins_tried": ["doublet"], "ωB97M-V_⟨S²⟩": 0.751, "coordination_number": 8, "shape": "dodecahedral", "bonds_to_the_centre": [{"donor": "OH", "B3LYP-D4_lengths_Å": [2.184], "ωB97M-V_bond_orders": [0.96]}, {"donor": "H₂O", "B3LYP-D4_lengths_Å": [2.591, 2.614, 2.615, 2.617, 2.619, 2.66, 2.712], "ωB97M-V_bond_orders": [0.29, 0.28, 0.28, 0.28, 0.28, 0.25, 0.22]}], "ωB97M-V_charges_e": {"Ce": 1.4, "H₂O, on average": 0.15, "OH": -0.45}, "ωB97M-V_spin_on_the_centre": 1.01, "most_positive_proton": {"on": "O", "ωB97M-V_charge_e": 0.428, "B3LYP-D4_bond_length_Å": 0.97}, "ωB97M-V_levels_eV": {"highest filled": -8.641, "lowest empty": 0.228}, "ωB97M-V_dipole_D": 11.41, "ωB97M-V_SMD_solvation_energy_kJ_per_mol": -938.0, "B3LYP-D4_zero_point_energy_kJ_per_mol": 461.0, "symmetry_number": 1, "searched": {"relaxations by the learned potential": 523, "constitutions ranked by DFT": 18, "forms that DFT began to relax": 17}, "other_forms": [{"form": "[Ce(OH)(H₂O)₆]²⁺", "spin": "doublet", "shape": "pentagonal bipyramidal", "donors": {"H₂O": 6, "OH": 1}, "free_energy_above_it_with_no_outer_waters_kJ_per_mol": {"ωB97M-V": 1.4, "PBE0-D3(BJ)": -3.7, "r²SCAN-D4": 3.4, "LC-ωPBE-D3(BJ)": -4.9}}, {"form": "[Ce(OH)(H₂O)₅]²⁺", "spin": "doublet", "shape": "octahedral", "donors": {"H₂O": 5, "OH": 1}, "free_energy_above_it_with_no_outer_waters_kJ_per_mol": {"ωB97M-V": 9.3, "PBE0-D3(BJ)": 0.7, "r²SCAN-D4": 11.9, "LC-ωPBE-D3(BJ)": -2.2}}], "B3LYP-D4_harmonic_wavenumbers_cm⁻¹": "63i 14 39 46 64 73 78 86 89 93 98 105 112 115 122 123 124 133 148 169 181 194 200 207 213 222 231 234 238 245 252 265 270 273 283 318 342 371 392 401 405 438 439 508 1548 1559 1565 1566 1574 1578 1581 3745 3761 3762 3763 3764 3764 3765 3837 3841 3842 3842 3843 3843 3844 3869", "B3LYP-D4_atoms_Å": "Ce 0.000 0.000 0.000; O -0.200 2.459 -0.867; O 0.240 -0.992 -2.457; O 0.999 0.458 1.887; O -2.227 0.042 -1.548; O 2.295 0.717 -1.024; O -1.503 -1.962 0.781; O 1.446 -2.175 0.169; O -1.982 1.139 1.277; H 0.153 2.628 -1.755; H -1.094 2.837 -0.870; H 0.708 -1.818 -2.653; H -0.674 -1.126 -2.757; H 1.470 0.646 2.706; H -2.521 0.923 -1.826; H -3.015 -0.374 -1.165; H 2.327 0.831 -1.987; H 2.691 1.523 -0.658; H -2.449 -1.921 0.571; H -1.219 -2.856 0.533; H 1.688 -2.624 -0.656; H 2.281 -2.058 0.650; H -1.971 1.040 2.242; H -2.881 0.897 1.003", "forms_compared_with_outer_waters": {"about": "Each is from its own search, and as DFT left it. Their free energies are by ωB97M-V and the learned potential's vibrations, and are unsure by about 10 kJ/mol. ", "forms": [{"form": "[Ce(OH)(H₂O)₈]²⁺", "spin": "doublet", "shape": "capped square antiprismatic", "donors": {"H₂O": 8, "OH": 1}, "free_energy_kJ_per_mol": 0}, {"form": "[Ce(OH)(H₂O)₆]²⁺", "spin": "doublet", "shape": "pentagonal bipyramidal", "donors": {"H₂O": 6, "OH": 1}, "free_energy_kJ_per_mol": 0}, {"form": "[Ce(OH)(H₂O)₇]²⁺", "spin": "doublet", "shape": "square antiprismatic", "donors": {"H₂O": 7, "OH": 1}, "free_energy_kJ_per_mol": 1}]}, "its_clusters_with_outer_waters": [{"its_form_in_this_cluster": {"form": "[Ce(OH)(H₂O)₈]²⁺", "spin": "doublet", "shape": "capped square antiprismatic", "donors": {"H₂O": 8, "OH": 1}}, "hydrogen_bonds_given_to_the_outer_waters": 15, "hydrogen_bonds_taken_from_them": 7, "ωB97M-V_charge_on_them_e": 0.39, "B3LYP-D4_bonds_to_the_centre_Å": {"OH": [2.443], "H₂O": [2.551, 2.615, 2.622, 2.638, 2.661, 2.682, 2.699, 2.852]}, "ωB97M-V_chemical_potential_less_that_with_no_outer_waters_kJ_per_mol": -0.8}, {"hydrogen_bonds_given_to_the_outer_waters": 13, "hydrogen_bonds_taken_from_them": 6, "ωB97M-V_charge_on_them_e": 0.37, "B3LYP-D4_bonds_to_the_centre_Å": {"OH": [2.375], "H₂O": [2.533, 2.617, 2.617, 2.618, 2.638, 2.662, 2.665]}, "ωB97M-V_chemical_potential_less_that_with_no_outer_waters_kJ_per_mol": -13.3}], "the_first_cluster's_B3LYP-D4_atoms_Å": "Ce 0.000 0.000 0.000; O 0.830 2.657 0.618; O 1.212 -2.103 -1.031; O -0.839 1.916 -1.262; O 1.373 0.737 -2.156; O 2.593 -0.101 0.679; O -2.071 0.936 1.309; O 0.281 -0.056 2.599; O -1.974 -0.782 -1.414; O -1.080 -2.285 0.945; H 0.214 2.710 -0.164; H 0.289 2.924 1.396; H 2.120 -1.885 -1.333; H 0.782 -2.568 -1.789; H -1.712 2.216 -0.964; H 0.876 1.561 -2.300; H 2.328 0.989 -2.143; H 2.996 0.797 0.722; H 3.111 -0.572 -0.013; H -2.807 1.248 0.731; H -2.431 0.267 1.934; H -0.522 -0.404 3.031; H 1.018 -0.634 2.896; H -2.064 -0.337 -2.284; H -2.122 -1.745 -1.540; H -0.293 -2.810 1.239; H -1.471 -2.815 0.217; O 0.283 -0.748 -4.274; H -0.540 -0.215 -4.227; H 0.833 -0.323 -3.579; O -2.328 -1.142 3.041; H -2.036 -1.769 2.335; H -2.992 -1.600 3.575; O 1.296 -3.585 1.332; H 1.429 -3.162 0.454; H 1.801 -3.019 1.954; O 3.482 2.493 0.439; H 2.526 2.746 0.527; H 3.978 3.030 1.073; O -2.006 -3.519 -1.393; H -2.756 -4.077 -1.648; H -1.341 -3.582 -2.120; O 4.026 1.387 -1.994; H 4.423 1.969 -2.658; H 3.979 1.904 -1.153; O 2.531 -1.624 2.894; H 2.784 -1.049 2.128; H 3.256 -1.575 3.534; O -1.771 0.955 -3.528; H -2.488 1.509 -3.867; H -1.386 1.432 -2.722; O -0.020 -3.200 -3.216; H 0.468 -3.848 -3.746; H 0.040 -2.331 -3.703; O -1.023 3.124 2.627; H -0.735 2.860 3.513; H -1.467 2.325 2.254; O -3.807 2.032 -0.473; H -4.245 1.413 -1.077; H -4.518 2.599 -0.136; O 3.834 -1.299 -1.488; H 4.105 -0.410 -1.812; H 4.648 -1.809 -1.361"}], "run_times": ["a search by a learned potential (OrbMol-v2, with a cheap continuum), with single points by B3LYP-D4 in C-PCM water in PySCF, 3 runs (3 to 30 atoms): 18 to 680 s each on 8 vCPUs (AMD EPYC).", "relaxation of the likeliest forms by B3LYP-D4 in C-PCM water, in PySCF, 5 runs (21 to 30 atoms): 221 to 1,702 s each on 16 vCPUs (AMD EPYC, Intel Xeon).", "a search by a learned potential (OrbMol-v2, with a cheap continuum), with single points and forces by B3LYP-D4 in C-PCM water in PySCF, 2 runs (27 to 30 atoms): 660 to 682 s each on 8 vCPUs (AMD EPYC).", "relaxation of the likeliest forms by B3LYP-D4 in C-PCM water, in PySCF (3 atoms): 17 s on 4 vCPUs (AMD EPYC).", "vibrations by B3LYP-D4 in C-PCM water, in PySCF, 2 runs (2 to 3 atoms): 5 to 7 s each on 4 vCPUs (AMD EPYC).", "def2-TZVPD single points in PySCF, in four functionals in SMD water, and in ωB97M-V also in C-PCM and a vacuum, 10 runs (2 to 27 atoms): 5 to 2,117 s each on 4 vCPUs (AMD EPYC, Intel Xeon).", "def2-TZVPD single points in PySCF, in four functionals in SMD water, and in ωB97M-V also in C-PCM and a vacuum (30 atoms): 1,107 s on 8 vCPUs (AMD EPYC).", "vibrations by B3LYP-D4 in C-PCM water, in PySCF, 6 runs (18 to 27 atoms): 415 to 1,822 s each on 16 vCPUs (AMD EPYC, Intel Xeon).", "a search of outer waters by a learned potential (OrbMol-v2, with a cheap continuum), 10 runs (57 to 63 atoms): 782 to 1,768 s each on 32 vCPUs (AMD EPYC, Intel Xeon).", "relaxation with outer waters by B3LYP-D4 in C-PCM water, in PySCF, 20 runs (57 to 63 atoms): 1,223 to 3,706 s each on 32 vCPUs (AMD EPYC, Intel Xeon).", "a search of outer waters by a learned potential (OrbMol-v2, with a cheap continuum), with a closed-shell stand-in for the centre, 10 runs (57 to 63 atoms): 1,139 to 2,194 s each on 32 vCPUs (AMD EPYC, Intel Xeon).", "def2-TZVPD single points in PySCF, in three functionals in SMD water, 10 runs (57 to 63 atoms): 1,178 to 2,194 s each on 32 vCPUs (AMD EPYC, Intel Xeon).", "vibrations with outer waters by B3LYP-D4 in C-PCM water, in PySCF, 18 runs (60 to 63 atoms): 2,400 to 4,562 s each on 32 vCPUs (AMD EPYC, Intel Xeon).", "a search by a learned potential (OrbMol-v2, with a cheap continuum and a closed-shell stand-in for the centre), with single points by B3LYP-D4 in C-PCM water in PySCF (27 atoms): 335 s on 32 vCPUs (AMD EPYC).", "a search by a learned potential (OrbMol-v2, with a cheap continuum and a closed-shell stand-in for the centre), with single points and forces by B3LYP-D4 in C-PCM water in PySCF (27 atoms): 762 s on 8 vCPUs (AMD EPYC).", "a search for forms with more bound waters by a learned potential (OrbMol-v2, with a cheap continuum), with single points by B3LYP-D4 in C-PCM water in PySCF (27 atoms): 196 s on 8 vCPUs (AMD EPYC).", "relaxation by B3LYP-D4 in C-PCM water, in PySCF (2 atoms): 17 s on 4 vCPUs (AMD EPYC)."]}